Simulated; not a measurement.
{"formula": "AgSn2Se3S", "space_group": "R-3m", "property": "optical response and colour of a metal", "method": {"name": "r²SCAN+rVV10", "program": "dft", "known_error": "In our tests on 21 metals, its reflectance near 633 nm missed the measured one by 4 percentage points in the median, but by 19 to 28 in copper, TiN and AuAl₂, and in an earlier test by 38 in VN."}, "notes": ["The spectrum is that of independent particles, without local fields or spin–orbit coupling. The free electrons' damping isn't calculated, but taken as 0.1 eV. The transitions between bands are smeared by 0.1 eV, and their lifetimes, which would smooth peaks and dips, are left out.", "A reflectance is a flat surface's at normal incidence, and the colour is that of its mirror reflection in daylight. They and ε are means over polarisations. The film is free-standing and has that mean ε, and the sunlight is AM1.5G. The sphere is far smaller than the wavelength, and a value for a range is a mean over photon energy.", "The lowest plasmon is taken as the first energy at which ε₁ rises through zero with an ε₂ under 2, or under 5 if that zero is sharp. The strongest peak of energy loss can lie far higher."], "values": {"unscreened_plasma_energy_of_free_electrons_eV": 3.05, "least_unscreened_plasma_energy_over_polarisations_eV": 2.97, "polarisation_of_plasmon_and_onset": "none, as they are those of the mean ε", "lowest_plasmon_eV": 0.96, "interband_onset_eV": null, "width_of_clear_window_above_plasmon_eV": 0.46, "reflectance_percent": {"450 nm": 30, "550 nm": 28, "633 nm": 27, "650 nm": 27}, "permittivity_at_633_nm": {"ε1": 8.2, "ε2": 4.1}, "interband_ε2": {"0.5 eV": 1.0, "0.75 eV": 0.08, "1 eV": 0.0, "1.25 eV": 0.03, "1.5 eV": 1.9, "2 eV": 3.9, "3 eV": 5.0, "5 eV": 12}, "colour_CIELAB": {"L*": 60, "a*": -1, "b*": -3, "C*": 4}, "sunlight_absorbed_by_an_opaque_piece_percent": 69, "daylight_through_a_10_nm_film_percent": 59, "width_of_hyperbolic_range_eV": 0.0, "absorption_of_a_small_sphere_in_water_um2_per_um3": {"400 to 700 nm": 6.3, "700 to 1350 nm": 3.2}, "mean_interband_ε2_from_800_to_2500_nm": 0.38}, "structure": {"cell": {"a": 7.897, "c": 19.683}, "sites": [["Ag", "6c", 0, 0, 0.3591], ["Sn", "3a", 0, 0, 0], ["Sn", "9d", 0.5, 0, 0.5], ["Se", "18h", 0.1619, 0.8381, 0.0841], ["S", "6c", 0, 0, 0.2364]], "relaxed_in": "r²SCAN+rVV10", "starting_structure": "a calculated one from the Alexandria database"}, "ground_state": {"method": "r²SCAN+rVV10", "program": "dft", "energy_above_hull_meV_per_atom": 55, "magnetic_order": "none"}, "notes_on_the_results": {"notes": ["The free electrons' plasma energy is 3.05 eV (3.0 across c and 3.2 along c). With the transitions between bands, the lowest plasmon lies at 0.96 eV, where the mean ε₁ rises through zero and ε₂, with the free electrons' part, is 1.0. By axis, the lowest plasmons are: 0.94 eV across c and 1.01 eV along c.", "Up to 8 eV, the mean ε₂ of the transitions between bands has local peaks of 14 at 3.8 eV and 13 at 5.2 eV. It is already over 1 at 0.3 eV, the lowest energy that is looked at, so no onset is given. But it falls under 1 higher up. Counting only energies below 5 eV, it stays there longest from 0.51 eV, and that stretch ends at 1.43 eV. It stays under 1 from the plasmon up to 1.43 eV, which is a clear window of 0.46 eV.", "Between 0.5 and 5 eV, a small sphere of it in water absorbs with its most prominent peak at 0.83 eV, where its cross-section for each volume is 45 μm² per μm³ and ε is −3.2 + 1.5i for the polarisation that absorbs most. The sphere's plasmon needs ε₁ near −3.5 and a small ε₂.", "From 0.95 eV to 1.00 eV, ε₁ is negative for one polarisation and positive for another. But to count as hyperbolic it has to be larger in size than ε₂ in both, and no such range is 0.05 eV wide. Within that stretch it comes nearest at 0.97 eV, where ε is 0.66 + 0.95i across c and −0.93 + 1.1i along c."]}, "run_times": {"this_property": ["r²SCAN+rVV10 single point with independent-particle optics (14 atoms, 6×6×6 k-mesh, 202 bands, k·p interpolation between the k-points): 33 s on 16 vCPUs (AMD EPYC)."]}}